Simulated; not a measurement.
{"formula": "Li2BaSnSe4", "space_group": "I-42m", "property": "effective masses", "method": {"name": "r²SCAN+rVV10 without spin–orbit coupling or phonons, as the bare bands' conductivity masses, averaged over each edge's carriers at 300 K", "program": "The DFT code and BoltzTraP2 26.3.1", "known_error": "In our tests against HSE06 with spin–orbit coupling, r²SCAN's mean masses were 8% off for the electrons of 12 semiconductors and 13% off for the holes of nine, which were mostly too light."}, "notes": ["A carrier's mass is the harmonic mean over directions.", "The distance to the next band is the least at one k-point, among the states within 0.1 eV of the edge.", "Coordinates of k are in the reciprocal axes of the conventional cell.", "The remaining notes are on the crystal's structure and ground state.", "The gap in r²SCAN+rVV10 is typically 20 to 30% too narrow, by our tests."], "values": {"electron_mass_mₑ": 0.51, "electron_masses_by_direction_mₑ": {"in the ab plane": 0.54, "along c": 0.45}, "electron_density_of_states_mass_mₑ": 0.49, "effective_density_of_conduction_states_at_300_K_per_cm3": 8.5e+18, "conduction_bottom_at": "zone-boundary point k = (0, 0, 1)", "distance_to_the_next_conduction_band_eV": 1.82, "hole_mass_mₑ": 0.79, "hole_masses_by_direction_mₑ": {"in the ab plane": 0.64, "along c": 1.6}, "hole_density_of_states_mass_mₑ": 0.82, "effective_density_of_valence_states_at_300_K_per_cm3": 1.9e+19, "valence_top_at": "zone-boundary point k = (0, 0, 1)", "distance_to_the_next_valence_band_eV": 0.44}, "structure": {"cell": {"a": 7.114, "c": 8.46}, "sites": [["Li", "4d", 0, 0.5, 0.25], ["Ba", "2a", 0, 0, 0], ["Sn", "2b", 0, 0, 0.5], ["Se", "8i", 0.2048, 0.2048, 0.3269]], "relaxed_in": "r²SCAN+rVV10", "starting_structure": "a calculated one, made by putting other elements into a structure from the Materials Project or the Crystallography Open Database and relaxing it with the learned potential PET-OMat"}, "ground_state": {"method": "r²SCAN+rVV10", "program": "dft", "energy_above_hull_meV_per_atom": 0, "magnetic_order": "none"}, "run_times": {"this_property": ["r²SCAN+rVV10 single point with band energies, 4 runs (8 atoms, 75 k-points): from 15 s (bands at 19 k-points) to 31 s (bands at 73 k-points) on 4 vCPUs (Intel Xeon), summing to 92 s.", "r²SCAN+rVV10 single point with band energies, 2 runs (8 atoms, 75 k-points, bands at 320 k-points): 12 to 13 s each on 16 vCPUs (Intel Xeon).", "BoltzTraP2, band interpolation and Boltzmann transport (8 atoms, 4 bands, 166 irreducible k-points): 12 s on 4 vCPUs (AMD EPYC).", "Together these used 14 vCPU-minutes."]}}